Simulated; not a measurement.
{"formula": "C2H9Ag2N2S3Sb", "space_group": "Pc", "property": "electric field gradients and quadrupole couplings", "method": {"name": "r²SCAN+rVV10", "program": "dft", "known_error": "In our tests on 74 crystals, 83 quadrupole couplings of various elements lay typically 10% from the measured ones, and within 25% four times in five, though small ones can be far off."}, "notes": ["The gradients are for atoms at rest. Vzz is the tensor's principal value of largest size. A coupling is the size of eQVzz/h, for the isotope's tabulated quadrupole moment Q (Stone, IAEA, INDC(NDS)-0833, 2021). A site's number counts its element's sites in the structure's order.", "Spin–orbit coupling is left out, which can move the gradients at and beside Sb. In our tests it moved some heavy elements' by next to nothing, and Bi's in Bi₂Se₃ by over half.", "Our tests had no ²H, and no ¹⁴N in a molecule. Where water or a CH₃, NH₃ or NH₄ group turns, a measured coupling is an average, and can be far smaller.", "The remaining notes are on the crystal's structure and ground state.", "r²SCAN+rVV10 puts Cu's and Ag's filled d levels too high, so such a compound's gap is typically 0.6 to 1.1 eV too narrow, and can close."], "caution": "Some of these results are doubtful; see the notes after them.", "structure": {"cell": {"a": 6.103, "b": 11.89, "c": 7.395, "beta": 119.11}, "sites": [["Ag", "2a", 0, 0.1046, 0], ["Ag", "2a", 0.4094, 0.115, 0.91], ["Sb", "2a", 0.5943, 0.1062, 0.4942], ["C", "2a", 0.1471, 0.4829, 0.7966], ["C", "2a", 0.9059, 0.4496, 0.1853], ["N", "2a", 0.1093, 0.3721, 0.7015], ["N", "2a", 0.9395, 0.339, 0.2863], ["H", "2a", 0.0692, 0.2913, 0.2686], ["H", "2a", 0.2054, 0.478, 0.9621], ["H", "2a", 0.275, 0.3296, 0.7595], ["H", "2a", 0.2967, 0.4729, 0.2844], ["H", "2a", 0.7518, 0.4935, 0.191], ["H", "2a", 0.7739, 0.2944, 0.2274], ["H", "2a", 0.8529, 0.4362, 0.023], ["H", "2a", 0.9948, 0.3248, 0.7364], ["H", "2a", 1.0049, 0.3509, 0.4496], ["S", "2a", 0.0155, 0.1004, 0.5368], ["S", "2a", 0.3906, 0.2323, 0.1961], ["S", "2a", 0.6533, 0.2365, 0.7694]], "relaxed_in": "r²SCAN+rVV10", "starting_structure": "a measured one from the Crystallography Open Database"}, "values": {"sites": {"Ag1": {"Vzz_1e21_V_per_m2": 15.9, "asymmetry": 0.56}, "Ag2": {"Vzz_1e21_V_per_m2": 4.04, "asymmetry": 0.66}, "Sb": {"Vzz_1e21_V_per_m2": -25.5, "asymmetry": 0.15, "Vzz_axis": "at 60° to its shortest bond (to S)", "isotope": "121Sb", "quadrupole_coupling_size_MHz": 334, "highest_NQR_line_MHz": 99.8}, "C1": {"Vzz_1e21_V_per_m2": 1.91, "asymmetry": 0.62}, "C2": {"Vzz_1e21_V_per_m2": 3.18, "asymmetry": 0.19}, "N1": {"Vzz_1e21_V_per_m2": -7.97, "asymmetry": 0.37, "isotope": "14N", "quadrupole_coupling_size_MHz": 3.94, "highest_NQR_line_MHz": 3.32}, "N2": {"Vzz_1e21_V_per_m2": 2.84, "asymmetry": 0.99, "isotope": "14N", "quadrupole_coupling_size_MHz": 1.41, "highest_NQR_line_MHz": 1.4}, "H1": {"Vzz_1e21_V_per_m2": 2.83, "asymmetry": 0.04, "isotope": "2H", "quadrupole_coupling_size_MHz": 0.196, "highest_NQR_line_MHz": 0.149}, "H2": {"Vzz_1e21_V_per_m2": 2.65, "asymmetry": 0.03, "isotope": "2H", "quadrupole_coupling_size_MHz": 0.183, "highest_NQR_line_MHz": 0.139}, "H3": {"Vzz_1e21_V_per_m2": 3.37, "asymmetry": 0.13, "isotope": "2H", "quadrupole_coupling_size_MHz": 0.233, "highest_NQR_line_MHz": 0.182}, "H4": {"Vzz_1e21_V_per_m2": 2.63, "asymmetry": 0.04, "isotope": "2H", "quadrupole_coupling_size_MHz": 0.182, "highest_NQR_line_MHz": 0.138}, "H5": {"Vzz_1e21_V_per_m2": 2.66, "asymmetry": 0.05, "isotope": "2H", "quadrupole_coupling_size_MHz": 0.184, "highest_NQR_line_MHz": 0.14}, "H6": {"Vzz_1e21_V_per_m2": 2.87, "asymmetry": 0.05, "isotope": "2H", "quadrupole_coupling_size_MHz": 0.198, "highest_NQR_line_MHz": 0.151}, "H7": {"Vzz_1e21_V_per_m2": 2.68, "asymmetry": 0.05, "isotope": "2H", "quadrupole_coupling_size_MHz": 0.185, "highest_NQR_line_MHz": 0.141}, "H8": {"Vzz_1e21_V_per_m2": 3.23, "asymmetry": 0.13, "isotope": "2H", "quadrupole_coupling_size_MHz": 0.223, "highest_NQR_line_MHz": 0.175}, "H9": {"Vzz_1e21_V_per_m2": 1.4, "asymmetry": 0.05, "isotope": "2H", "quadrupole_coupling_size_MHz": 0.097, "highest_NQR_line_MHz": 0.074}, "S1": {"Vzz_1e21_V_per_m2": 11.8, "asymmetry": 0.24, "isotope": "33S", "quadrupole_coupling_size_MHz": 19.7, "highest_NQR_line_MHz": 9.96}, "S2": {"Vzz_1e21_V_per_m2": 9.99, "asymmetry": 0.4, "isotope": "33S", "quadrupole_coupling_size_MHz": 16.8, "highest_NQR_line_MHz": 8.6}, "S3": {"Vzz_1e21_V_per_m2": 10.9, "asymmetry": 0.52, "isotope": "33S", "quadrupole_coupling_size_MHz": 18.2, "highest_NQR_line_MHz": 9.53}}}, "ground_state": {"method": "r²SCAN+rVV10", "program": "dft", "energy_above_hull_meV_per_atom": 50, "magnetic_order": "none"}, "notes_on_the_results": {"notes": ["By Löwdin's projections, Sb's p orbital along the axis of Vzz holds 1.09 electrons, and the two across it 0.78 each on average. These counts move charge from anions to cations, so they compare only between sites with like neighbours, and to about 0.03 electron. In our tests such counts followed large changes of a gradient, but not always those of about 10%.", "Where the asymmetry is near 1, Vzz's sign and axis say little."]}, "run_times": {"this_property": ["r²SCAN+rVV10 single point with electric field gradients (38 atoms, 90 k-points): 30 s on 16 vCPUs (AMD EPYC).", "r²SCAN+rVV10 single point (38 atoms, 90 k-points): 36 s on 16 vCPUs (AMD EPYC).", "Together these used 18 vCPU-minutes."]}}